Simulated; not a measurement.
{"formula": "Al4Sb3As", "space_group": "P-43m", "property": "point defect", "of": {"defect": "C on As's site"}, "method": {"name": "r²SCAN+rVV10 supercell at one k-point, searched from several starting structures in PBEsol, corrected for its size, and set against HSE06's band edges, with the energies of the states that are stable or nearly so from a larger supercell of 96 atoms", "program": "VASP 6.6.1, with our DFT code for the band edges and the permittivity, and pydefect 0.10.1 for the correction", "known_error": "Twenty-four acceptors' levels were 0.26 eV from measured ones on average, and mostly too deep; formation energies were 0.5 eV off for Schottky and Frenkel pairs, nearly all in halides, and a like calculation of neutral oxygen vacancies was 0.8 eV off; those tests had no larger supercell, with which 21 acceptors' error fell from 0.22 to 0.16 eV."}, "notes": ["Charges from +3 to −1 were calculated, in a supercell of 48 atoms whose images lie 10.5 Å apart. There, at one mean-value k-point, away from Γ, VASP relaxed 16 defect structures with PBEsol, and then, with r²SCAN+rVV10, the best at each charge that the defect held. A relaxation stops, often at its first step in the second functional, once it is predicted to gain under 4 meV more in the first or 8 meV in the second, and that gain is counted. One that runs out of steps may have up to 50 meV left. The size correction (after Kumagai and Oba) uses a static permittivity of 11.3.", "The remaining notes are on the crystal's structure and ground state.", "Without spin–orbit coupling, a narrow gap in r²SCAN+rVV10 of a compound of Sb, Te, Hg or Tl can be too wide as well as too narrow.", "With spin–orbit coupling a gap in r²SCAN+rVV10 is usually too narrow, so it needn't be nearer the real one than the gap without."], "caution": "Some of these results are doubtful; see the notes after them.", "values": {"host_band_gap_eV": 1.42, "stable_charges": [0, -1], "transition_levels": [{"charges": "0/-1", "above_valence_band_eV": 0.09, "below_conduction_band_eV": 1.33, "kind": "probably a shallow acceptor"}], "formation_energy_with_fermi_level_at_valence_band_top_eV": {"0": 2.02, "-1": 2.11}, "formation_energy_with_fermi_level_in_mid_gap_eV": 1.4, "growth_for_these_energies": {"favours_the_defect": "most", "chemical_potentials_from_elements_at_0_K_eV": {"C": 0.0, "As": -0.82}, "in_equilibrium_with": ["the phases into which the crystal would decompose, in its place", "elemental C", "solid AlSb from the Materials Project", "solid Al₄C₃ from the Materials Project"]}, "unpaired_electrons": {"0": 1, "-1": 0}}, "structure": {"cell": {"a": 6.035}, "sites": [["Al", "4e", 0.2402, 0.2402, 0.2402], ["Sb", "3c", 0, 0.5, 0.5], ["As", "1a", 0, 0, 0]], "relaxed_in": "r²SCAN+rVV10", "starting_structure": "an ordered model of a disordered alloy, made by putting other elements into a structure from the Materials Project or the Crystallography Open Database and relaxing it with the learned potential PET-OMat"}, "ground_state": {"method": "r²SCAN+rVV10", "program": "our DFT code", "energy_above_hull_meV_per_atom": 25, "magnetic_order": "none"}, "notes_on_the_results": {"notes": ["Aligned by the mean electrostatic potential, HSE06's valence-band top lies 0.21 eV below r²SCAN+rVV10's, and its conduction-band bottom 0.08 eV above r²SCAN+rVV10's, whose gap is 1.13 eV with the supercell's settings. These values leave out spin–orbit coupling, which narrows the ground state's gap by 0.18 eV. Unless it is said below, a deep level stays put while those edges move, so its depth changes by that edge's shift.", "With r²SCAN+rVV10, VASP also relaxed the states that are stable or nearly so in a larger supercell, of 96 atoms whose images lie 14.8 Å apart, and corrected them likewise. That changed their energies by −0.29 eV at 0 and −0.03 eV at −1. The results include those changes, while the structures and any other state's energy are the first cell's. Counting from the valence-band top, the first cell alone gave (0/−1) shallow, about 0.059 eV from the valence-band top by a hydrogen-like model.", "At a charge of 0 the hole has a wide orbital made of the band's own states, so that hole's energy is counted from the valence-band top, and moves with it from r²SCAN to HSE06.", "At a charge of −1, it has 4 Al at 2.03 Å, where As had 4 Al at 2.51 Å. At a charge of 0, with one unpaired electron and 56% of the atoms' spin on eight Sb, it has 4 Al at 2.03 Å, where As had 4 Al at 2.51 Å.", "These energies put the crystal 25 meV per atom above its competing phases of other formulas, which is within the functional's error, so it is taken as level with them, which narrows the chemical potentials' range or fixes them.", "At a charge of +3 at least one starting structure didn't settle, or rearranged the whole cell, and is left out.", "With the Fermi level at the valence-band top, the formation energy is 4.13 eV at a charge of +3, 3.30 eV at +2 and 2.72 eV at +1. By these runs those charges are never stable, and in a larger cell the defect may not keep them.", "The level (0/−1) is probably shallow, since nearly all of its depth is the correction for the cell's size. Only the nearest neighbours are listed, so longer bonds may be left out."]}, "run_times": {"this_property": ["Our DFT code, r²SCAN single point, 2 runs (8 atoms): 6 s (54 k-points) and 7 s (256 k-points) on 4 vCPUs (AMD EPYC).", "Our DFT code, r²SCAN single point with band energies, 3 runs (8 atoms): from 5 s (54 k-points, bands at 4 k-points) to 6 s (5×5×5 k-mesh, bands at 4 k-points) on 4 vCPUs (AMD EPYC), summing to 17 s.", "Our DFT code, HSE06 single point with band energies (8 atoms, 5×5×5 k-mesh, bands at 1 k-point): 32 s on 16 vCPUs (AMD EPYC).", "Our DFT code, r²SCAN DFPT Γ-point phonons, permittivity and Born charges with their ground state (8 atoms, 5×5×5 k-mesh, 5×5×5 k-mesh for the density and further k-points of its own for the field's response): 25 s on 16 vCPUs (AMD EPYC).", "pydefect, finite-size charge corrections, 19 runs: 2 to 3 s each on 4 vCPUs, summing to 39 s.", "Its runs, timed or not, include those on the perfect crystal, and any on an element, but not those behind its hull of competing phases."]}}